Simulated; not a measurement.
{"formula": "LuNb0.1Ta0.9O4", "space_group": "C2/c", "property": "random alloy", "of": {"alloy": "LuNb1-xTaxO4", "x": 0.9}, "method": {"name": "r²SCAN on a special quasirandom cell of 120 atoms, at 0 K and without the entropy of mixing; the gap is HSE06's without spin–orbit coupling, self-consistent on one k-point, plus what a dense mesh adds in the end members, and with degenerate band edges averaged", "program": "The DFT code, and icet 4.0 for the arrangement"}, "notes": ["The gap with spin–orbit coupling is HSE06's, less the 0.04 eV that the coupling takes from the end members' gaps in r²SCAN, in proportion.", "In our tests two codes' mixing energies differed by up to 1.3 meV per atom, which here would be 0.09 eV in the interaction parameter.", "The cell holds only 2 Nb atoms, so it is a rough stand-in for a random alloy.", "The distances are means over each shared site's 4 nearest atoms.", "Coordinates of k are in the reciprocal axes of the conventional cell."], "caution": "Some of these results are doubtful; see the notes after them.", "values": {"band_gap_eV": 5.42, "band_gap_with_spin_orbit_eV": 5.38, "gap_type": null, "bowing_at_this_x_eV": null, "end_members_gaps_in_this_structure_eV": {"LuNbO4": 5.23, "LuTaO4": 5.75}, "mixing_energy_meV_per_atom": 0.1, "interaction_parameter_eV_per_shared_site": 0.006, "formation_energy_eV_per_atom": -3.512, "density_g_per_cm3": 9.61, "volume_Å3_per_atom": 11.83, "volume_above_vegards_law_percent": 0.0, "mean_nearest_neighbour_distances_Å": {"Nb–O": 1.89, "Ta–O": 1.9}}, "structure": {"cell": {"a": 6.925, "b": 10.831, "c": 5.027, "beta": 131.13}, "sites": [["Lu", "4e", 0, 0.131, 0.25], [{"Nb": 0.1, "Ta": 0.9}, "4e", 0, 0.6038, 0.25], ["O", "8f", 0.1614, 0.2887, 0.6609], ["O", "8f", 0.2536, 0.0317, 0.7835]], "relaxed_in": "r²SCAN", "starting_structure": "one between the relaxed LuNbO4 and LuTaO4, both begun in the structure of LuNbO4, which is a calculated one from the Materials Project"}, "ground_state": {"method": "r²SCAN", "program": "dft", "energy_above_hull_meV_per_atom": 3}, "notes_on_the_results": {"notes": ["The conduction bottom has only 39% of its weight near k = (0.09, 0, 0.4), unlike an end member's, so the gap counts as neither direct nor indirect. It may be narrower in a larger cell.", "The bowing has no value, since a band edge is unlike the end members'. Taken as they stand, the gaps would give 3.50 eV.", "The structure is the supercell's average, in LuNbO4's symmetry, and the atoms lie up to 0.04 Å from its sites. A learned potential took the relaxation's first steps, and DFT finished it.", "The formation energy is relative to hcp Lu (ferromagnetic in r²SCAN, unlike the real metal; the moments lower that metal by about 25 meV per Lu atom), bcc Nb, bcc Ta and O₂ molecules."], "on_the_method": {"known_error": "In our tests on 35 oxides of early transition metals to which it gave over 4 eV, HSE06's gap was always wider than the measured one, mostly an edge of absorption, by 1.0 eV on average."}}, "run_times": {"this_property": ["r²SCAN single point, 2 runs (12 atoms): 14 s (288 k-points) and 23 s (75 k-points, spin-polarised) on 4 vCPUs.", "r²SCAN relaxation (12 atoms, 75 k-points, 7 steps): 16 s on 4 vCPUs (Intel Xeon Platinum 8488C).", "r²SCAN single point with band energies, 2 runs (12 atoms, 75 k-points): 12 s (bands at 143 k-points) and 12 s (bands at 15 k-points) on 4 vCPUs.", "r²SCAN single point with band energies (12 atoms, 75 k-points, bands at 24 k-points): 3 s on 16 vCPUs (AMD EPYC).", "The learned potential PET-MAD, first guess at the structure, which DFT may not use (12 atoms): 13 s on 4 vCPUs (AMD EPYC).", "r²SCAN single point, 4 runs (12 atoms): from 8 s (80 k-points) to 18 s (288 k-points) on 4 vCPUs (AMD EPYC), summing to 48 s.", "r²SCAN relaxation (12 atoms, 75 k-points, 6 steps): 14 s on 4 vCPUs (AMD EPYC).", "r²SCAN relaxation (120 atoms, 2×2×2 k-mesh, 5 steps): 1.7 min on 16 vCPUs (AMD EPYC).", "r²SCAN single point with band energies, 2 runs: 7 s (12 atoms, 75 k-points, bands at 142 k-points) and 75 s (120 atoms, 1 k-point, bands at 9 k-points) on 16 vCPUs (AMD EPYC).", "r²SCAN single point with band energies, 4 runs (12 atoms): from 5 s (10 k-points, bands at 6 k-points) to 9 s (75 k-points, bands at 15 k-points) on 4 vCPUs (AMD EPYC), summing to 29 s.", "The learned potential PET-MAD, relaxations of the shaken end members, with the choice of their supercell (120 atoms): 55 s on 4 vCPUs (AMD EPYC).", "HSE06 single point with band energies, 4 runs (12 atoms, bands at 6 k-points): from 13 s (45 k-points) to 21 s (10 k-points) on 16 vCPUs (AMD EPYC), summing to 67 s.", "icet and the learned potential PET-MAD, search for a special quasirandom structure, and its relaxation to start DFT from (120 atoms): 27 s on 4 vCPUs (Intel Xeon).", "r²SCAN+SOC single point with band energies, 2 runs (12 atoms, 10 k-points, bands at 6 k-points): 11 to 12 s each on 4 vCPUs (AMD EPYC).", "HSE06 single point with unfolded bands (120 atoms, 1 k-point, bands at 6 k-points): 89 min on 16 vCPUs (AMD EPYC).", "Together these used 25 vCPU-hours.", "Its runs, timed or not, include those on its pure end members."]}}